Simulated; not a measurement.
{"material": "V₃Pd on InAs(001)", "family": "metallic compounds on III–V and II–VI semiconductors", "design": {"semiconductor": "InAs", "face": "(001)", "contact": "V3Pd"}, "name": "V₃Pd on InAs(001)", "semiconductor": "InAs", "semiconductor_face": "(001)", "contact": "V3Pd", "contact_structure": "relaxed from COD 1523039", "contact_space_group": "Pm-3n", "spin": "none, so any magnetic order is left out", "terminating_element": null, "segregated_element": null, "method": "Periodic cells of alternating semiconductor and contact, each with two interfaces and its own orientation of the contact, which takes the strain. The learned potential PET-MAD chose each cell's endings and arrangement. Our DFT code then relaxed all but the semiconductor's middle in r²SCAN (PAW, 480 eV). A barrier joins r²SCAN's Fermi level to the bulk's HSE06 band edges through the electrostatic potential in that middle, with spin–orbit coupling in the valence edge. It and the interface energy are means of the cell's two interfaces. The interface energy is against the bulk semiconductor and the strained contact, whose strain energy is the learned potential's, at the chemical potentials given, which are in the middle of any range that is left free, and against the pure element for any added atoms. That with no reservoir has each cell at the potentials that favour it least, of those that the two crystals allow. A relaxation has settled once its forces are under 0.12 eV/Å and the next step promises under 0.03 eV, or once they are under 0.35 eV/Å and two steps have gained under 0.03 eV.", "check_against_measurements": {"summary": "This method failed its comparison with measurements on such contacts. Against 47 published barriers of cleanly laid contacts on III–V crystals, nearly all pure metals and two on an antimony-covered face, it was 0.30 eV off (root mean square), and 0.19 eV too low on average. The difference between two contacts on one crystal was 0.22 eV off, which is worse than the 0.17 eV of predicting none, though the difference between two semiconductors under one metal did beat that. These compounds, the ordered alloys and interface energies are unchecked. So these values are this method's, and aren't known to be a real contact's.", "properties": {}}, "notes": ["arsenic's chemical potential is against its layers as r²SCAN relaxed them, which lie much further apart than in grey arsenic", "every interface is clean and at 0 K; the search lets the outer 3 to 4 Å of each crystal mix, which for a reactive metal can take up most or all of the contact, as that may be only 11 Å thick", "the search is short and can miss the lowest arrangement, and the barriers have no image lowering or band bending", "the k-mesh is shifted to leave out the zone's centre, so states at a band's very edge aren't sampled; a negative barrier means that the Fermi level lies in the band, and its size is rough", "VASP supplied the band edges' small steps from the k-mesh to the true extrema, and the spin–orbit shift"], "caution": "Some of these results are doubtful; see the notes after them.", "electron_barrier_eV": -0.3, "hole_barrier_eV": 0.55, "hse06_band_gap_eV": 0.25, "interface_energy_J_per_m2": 0.65, "interface_energy_with_no_reservoir_J_per_m2": 0.91, "values_are": "means over the cells", "cells_without_a_result": 0, "barrier_standard_error_eV": 0.14, "barrier_standard_error_is": "from the 0.14 eV by which such a contact's cells usually scatter", "chemical_potentials_against_the_elements_eV": {"In": -0.39, "As": -0.39, "V": -0.09, "Pd": -0.28}, "cells": [{"contact_face": "(100)", "contact_strains_percent": [1.0, 1.0], "area_angstrom2": 93.3, "formula": "As45In40Pd30V78", "electron_barrier_eV": -0.3, "hole_barrier_eV": 0.55, "interface_energy_J_per_m2": 0.65, "rough_electron_barriers_at_the_semiconductors_upper_and_lower_faces_from_the_field_in_its_middle_eV": [-0.41, -0.18], "k_mesh": [4, 4, 1], "largest_force_eV_per_angstrom": 0.106, "relaxation_settled": true, "thickest_mixed_layer_angstrom": 2.5, "contact_atoms": 108, "contact_atoms_over_3.6_angstrom_from_the_semiconductors": 70, "structure_from_the_learned_potential": {"lattice_angstrom": [[4.319, 8.638, 0.0], [-8.638, 4.319, 0.0], [-4.43, 1.008, 41.305]], "species": ["Pd", "Pd", "Pd", "Pd", "V", "V", "V", "V", "V", "V", "V", "V", "V", "V", "V", "V", "As", "V", "V", "V", "V", "V", "V", "Pd", "Pd", "V", "Pd", "Pd", "As", "As", "As", "As", "Pd", "In", "In", "In", "In", "In", "As", "As", "As", "As", "As", "In", "In", "In", "In", "In", "As", "As", "As", "As", "As", "In", "In", "In", "In", "In", "As", "As", "As", "As", "As", "In", "In", "In", "In", "In", "As", "As", "As", "As", "As", "In", "In", "In", "In", "In", "As", "As", "As", "As", "As", "In", "In", "In", "In", "In", "As", "As", "As", "As", "As", "In", "In", "In", "In", "In", "As", "As", "As", "As", "As", "In", "In", "In", "In", "In", "Pd", "As", "As", "As", "As", "Pd", "Pd", "V", "V", "Pd", "Pd", "V", "V", "V", "V", "V", "As", "V", "V", "V", "V", "V", "V", "V", "V", "V", "Pd", "V", "V", "V", "Pd", "Pd", "Pd", "V", "V", "V", "V", "V", "V", "V", "V", "Pd", "Pd", "Pd", "Pd", "V", "V", "V", "V", "V", "V", "V", "V", "V", "V", "V", "V", "V", "V", "V", "V", "Pd", "Pd", "Pd", "Pd", "V", "V", "V", "V", "V", "V", "V", "V", "Pd", "Pd", "Pd", "Pd", "V", "V", "V", "V", "V", "V", "V", "V"], "cartesian_positions_angstrom": [[2.096, 8.893, -16.764], [-4.368, 6.746, -16.69], [-2.186, 11.015, -16.672], [-0.06, 4.565, -16.653], [-1.674, 6.711, -16.633], [-2.753, 4.56, -16.615], [-7.063, 6.728, -16.616], [-8.118, 4.55, -16.61], [-6.016, 8.902, -16.593], [-3.828, 2.392, -16.595], [-4.911, 11.03, -16.587], [-0.584, 8.878, -16.586], [-5.463, 4.524, -15.553], [-1.098, 2.328, -15.498], [-3.339, 8.972, -15.483], [1.017, 6.795, -15.439], [3.224, 8.313, -14.542], [-5.541, 7.16, -14.382], [-3.388, 6.061, -14.375], [0.883, 9.312, -14.324], [1.016, 4.128, -14.321], [-1.124, 5.168, -14.308], [-3.084, 11.614, -14.278], [-1.342, 7.862, -14.244], [-3.185, 3.374, -14.218], [-1.119, 10.583, -14.173], [-7.636, 5.686, -14.12], [-5.449, 9.954, -14.091], [-3.714, 8.295, -13.109], [-5.173, 4.587, -13.124], [-0.848, 2.995, -13.052], [0.59, 6.509, -12.994], [-0.375, 9.226, -12.019], [-2.126, 6.273, -11.683], [-6.627, 6.581, -11.568], [-2.518, 10.899, -11.508], [2.89, 6.464, -11.38], [-2.752, 2.197, -11.318], [-2.068, 8.53, -10.062], [2.213, 8.615, -9.946], [-6.572, 4.402, -9.921], [-6.442, 8.646, -9.938], [-2.267, 4.33, -9.862], [-4.257, 8.595, -8.434], [0.015, 8.583, -8.417], [-0.006, 4.315, -8.418], [-4.424, 4.348, -8.357], [-0.009, 0.034, -8.331], [-0.005, 10.773, -6.904], [-4.316, 6.488, -6.858], [-4.312, 10.771, -6.901], [-0.004, 2.184, -6.861], [0.002, 6.453, -6.874], [2.16, 6.478, -5.344], [-2.16, 2.16, -5.344], [-2.16, 6.478, -5.344], [-2.16, 10.797, -5.344], [-6.478, 6.478, -5.344], [2.16, 8.638, -3.818], [-2.16, 4.319, -3.818], [-2.16, 8.638, -3.818], [-6.478, 4.319, -3.818], [2.16, 4.319, -3.818], [-4.319, 8.638, -2.29], [0.0, 0.0, -2.29], [0.0, 4.319, -2.29], [0.0, 8.638, -2.29], [-4.319, 4.319, -2.29], [-4.319, 10.797, -0.764], [0.0, 2.16, -0.764], [0.0, 6.478, -0.764], [-4.319, 2.16, -0.764], [-4.319, 6.478, -0.764], [-2.16, 6.478, 0.764], [-2.16, 10.797, 0.764], [-6.478, 6.478, 0.764], [2.16, 6.478, 0.764], [-2.16, 2.16, 0.764], [-2.16, 8.638, 2.29], [-6.478, 4.319, 2.29], [2.16, 4.319, 2.29], [2.16, 8.638, 2.29], [-2.16, 4.319, 2.29], [0.0, 4.319, 3.818], [0.0, 8.638, 3.818], [-4.319, 4.319, 3.818], [-4.319, 8.638, 3.818], [4.319, 8.638, 3.818], [0.0, 6.478, 5.344], [-4.319, 2.16, 5.344], [-4.319, 6.478, 5.344], [-4.319, 10.797, 5.344], [0.0, 2.16, 5.344], [-6.482, 6.526, 6.84], [2.135, 6.494, 6.868], [-2.155, 2.039, 6.874], [-2.152, 6.469, 6.864], [-2.148, 10.814, 6.828], [-6.63, 4.37, 8.35], [-2.074, 8.676, 8.358], [-1.984, 4.273, 8.392], [-6.479, 8.639, 8.436], [2.106, 8.567, 8.517], [-4.382, 4.271, 9.655], [-4.284, 9.29, 9.769], [-4.328, 12.272, 10.005], [-0.068, 8.716, 10.192], [0.232, 4.059, 10.252], [-2.222, 5.471, 10.593], [-1.288, 11.367, 11.527], [1.269, 6.302, 11.561], [-2.985, 7.766, 11.625], [-1.33, 1.321, 11.656], [-7.666, 4.384, 12.632], [-5.619, 8.828, 12.64], [-3.35, 10.268, 12.653], [-1.288, 3.883, 12.745], [-0.984, 6.589, 12.77], [-3.445, 2.433, 12.796], [0.649, 2.747, 12.847], [-1.219, 9.25, 12.845], [1.075, 8.435, 12.887], [3.206, 7.231, 12.887], [-3.278, 5.206, 12.912], [-5.644, 6.144, 13.05], [-5.577, 3.456, 14.001], [0.984, 5.494, 14.009], [-3.427, 7.678, 14.026], [-1.187, 1.244, 14.116], [-4.992, 9.872, 15.09], [-1.798, 5.584, 15.118], [-3.945, 12.021, 15.117], [-6.109, 7.73, 15.13], [-7.216, 5.565, 15.149], [-2.325, 9.893, 15.147], [-2.857, 3.42, 15.159], [-0.694, 7.746, 15.156], [0.387, 9.883, 15.168], [-0.189, 3.446, 15.207], [2.001, 7.703, 15.217], [-4.488, 5.546, 15.296], [0.931, 5.571, 16.346], [-3.387, 7.744, 16.374], [-1.246, 1.241, 16.409], [-5.576, 3.375, 16.347], [3.092, 7.172, 17.548], [-1.236, 9.336, 17.539], [0.918, 2.867, 17.537], [-3.404, 5.027, 17.555], [-5.56, 8.809, 17.514], [-1.245, 6.639, 17.528], [-7.72, 4.477, 17.524], [-3.41, 2.333, 17.542], [0.912, 8.264, 17.56], [-3.408, 10.423, 17.537], [-1.257, 3.956, 17.562], [-5.586, 6.118, 17.576], [0.917, 5.566, 18.708], [-3.403, 7.728, 18.719], [-1.243, 1.248, 18.722], [-5.566, 3.406, 18.71], [-3.946, 12.044, 19.913], [0.376, 9.883, 19.92], [-6.106, 7.731, 19.915], [-1.783, 5.567, 19.922], [-5.024, 9.891, 19.91], [-0.702, 7.728, 19.916], [-7.186, 5.571, 19.914], [-2.863, 3.412, 19.923], [1.996, 7.726, 19.923], [-2.324, 9.887, 19.908], [-0.164, 3.41, 19.914], [-4.484, 5.568, 19.924], [0.914, 5.569, 21.124], [-3.405, 7.727, 21.124], [-1.245, 1.249, 21.124], [-5.563, 3.409, 21.123], [3.09, 7.179, 22.282], [-1.223, 9.334, 22.265], [0.926, 2.866, 22.275], [-3.394, 5.026, 22.288], [-5.562, 8.818, 22.306], [-1.248, 6.652, 22.317], [-7.721, 4.483, 22.307], [-3.41, 2.332, 22.31], [0.918, 8.264, 22.3], [-3.404, 10.424, 22.277], [-1.254, 3.958, 22.279], [-5.571, 6.116, 22.28], [0.904, 5.564, 23.48], [-3.426, 7.706, 23.477], [-1.234, 1.26, 23.445], [-5.546, 3.436, 23.48]]}, "structure_relaxed_in_r2scan": {"lattice_angstrom": [[4.319, 8.638, 0.0], [-8.638, 4.319, 0.0], [-4.313, 0.984, 41.368]], "species": ["Pd", "Pd", "Pd", "Pd", "V", "V", "V", "V", "V", "V", "V", "V", "V", "V", "V", "V", "As", "V", "V", "V", "V", "V", "V", "Pd", "Pd", "V", "Pd", "Pd", "As", "As", "As", "As", "Pd", "In", "In", "In", "In", "In", "As", "As", "As", "As", "As", "In", "In", "In", "In", "In", "As", "As", "As", "As", "As", "In", "In", "In", "In", "In", "As", "As", "As", "As", "As", "In", "In", "In", "In", "In", "As", "As", "As", "As", "As", "In", "In", "In", "In", "In", "As", "As", "As", "As", "As", "In", "In", "In", "In", "In", "As", "As", "As", "As", "As", "In", "In", "In", "In", "In", "As", "As", "As", "As", "As", "In", "In", "In", "In", "In", "Pd", "As", "As", "As", "As", "Pd", "Pd", "V", "V", "Pd", "Pd", "V", "V", "V", "V", "V", "As", "V", "V", "V", "V", "V", "V", "V", "V", "V", "Pd", "V", "V", "V", "Pd", "Pd", "Pd", "V", "V", "V", "V", "V", "V", "V", "V", "Pd", "Pd", "Pd", "Pd", "V", "V", "V", "V", "V", "V", "V", "V", "V", "V", "V", "V", "V", "V", "V", "V", "Pd", "Pd", "Pd", "Pd", "V", "V", "V", "V", "V", "V", "V", "V", "Pd", "Pd", "Pd", "Pd", "V", "V", "V", "V", "V", "V", "V", "V"], "cartesian_positions_angstrom": [[2.045, 8.889, -16.805], [-4.451, 6.72, -16.706], [-2.258, 10.994, -16.708], [-0.144, 4.557, -16.642], [-1.794, 6.671, -16.618], [-2.859, 4.508, -16.606], [-7.172, 6.701, -16.626], [-8.184, 4.514, -16.634], [-6.105, 8.854, -16.592], [-3.919, 2.364, -16.642], [-5.006, 10.972, -16.601], [-0.666, 8.852, -16.621], [-5.519, 4.487, -15.658], [-1.205, 2.3, -15.535], [-3.418, 9.022, -15.499], [0.935, 6.832, -15.508], [3.114, 8.278, -14.556], [-5.626, 7.08, -14.377], [-3.486, 6.006, -14.349], [0.782, 9.194, -14.368], [0.935, 4.034, -14.31], [-1.244, 5.138, -14.318], [-3.205, 11.524, -14.242], [-1.467, 7.82, -14.289], [-3.304, 3.304, -14.267], [-1.229, 10.536, -14.192], [-7.757, 5.581, -14.205], [-5.613, 9.915, -14.143], [-3.848, 8.284, -13.114], [-5.412, 4.48, -13.253], [-0.926, 2.95, -13.112], [0.532, 6.496, -13.079], [-0.45, 9.187, -12.065], [-2.231, 6.155, -11.701], [-6.603, 6.796, -11.679], [-2.501, 10.895, -11.467], [2.887, 6.528, -11.451], [-2.77, 2.088, -11.341], [-2.119, 8.454, -10.078], [2.224, 8.601, -9.896], [-6.552, 4.524, -10.004], [-6.447, 8.739, -9.901], [-2.267, 4.248, -9.859], [-4.262, 8.606, -8.42], [-0.022, 8.576, -8.443], [-0.019, 4.326, -8.412], [-4.446, 4.351, -8.384], [0.043, 0.061, -8.356], [-0.017, 10.773, -6.908], [-4.318, 6.487, -6.847], [-4.3, 10.794, -6.893], [0.003, 2.199, -6.841], [-0.007, 6.464, -6.86], [2.16, 6.478, -5.344], [-2.16, 2.16, -5.344], [-2.16, 6.478, -5.344], [-2.16, 10.797, -5.344], [-6.478, 6.478, -5.344], [2.16, 8.638, -3.818], [-2.16, 4.319, -3.818], [-2.16, 8.638, -3.818], [-6.478, 4.319, -3.818], [2.16, 4.319, -3.818], [-4.319, 8.638, -2.29], [0.0, 0.0, -2.29], [0.0, 4.319, -2.29], [0.0, 8.638, -2.29], [-4.319, 4.319, -2.29], [-4.319, 10.797, -0.764], [0.0, 2.16, -0.764], [0.0, 6.478, -0.764], [-4.319, 2.16, -0.764], [-4.319, 6.478, -0.764], [-2.16, 6.478, 0.764], [-2.16, 10.797, 0.764], [-6.478, 6.478, 0.764], [2.16, 6.478, 0.764], [-2.16, 2.16, 0.764], [-2.16, 8.638, 2.29], [-6.478, 4.319, 2.29], [2.16, 4.319, 2.29], [2.16, 8.638, 2.29], [-2.16, 4.319, 2.29], [0.0, 4.319, 3.818], [0.0, 8.638, 3.818], [-4.319, 4.319, 3.818], [-4.319, 8.638, 3.818], [4.319, 8.638, 3.818], [0.0, 6.478, 5.344], [-4.319, 2.16, 5.344], [-4.319, 6.478, 5.344], [-4.319, 10.797, 5.344], [0.0, 2.16, 5.344], [-6.481, 6.508, 6.847], [2.125, 6.465, 6.885], [-2.153, 2.013, 6.905], [-2.156, 6.503, 6.882], [-2.136, 10.822, 6.848], [-6.639, 4.367, 8.385], [-2.068, 8.698, 8.388], [-2.037, 4.284, 8.369], [-6.454, 8.603, 8.452], [2.13, 8.538, 8.515], [-4.441, 4.386, 9.792], [-4.273, 9.227, 9.851], [-4.325, 12.258, 10.064], [-0.019, 8.695, 10.2], [0.213, 4.05, 10.231], [-2.172, 5.442, 10.611], [-1.292, 11.378, 11.614], [1.357, 6.214, 11.643], [-2.904, 7.719, 11.667], [-1.211, 1.29, 11.73], [-7.55, 4.352, 12.652], [-5.562, 8.788, 12.675], [-3.334, 10.248, 12.618], [-1.18, 3.856, 12.747], [-0.919, 6.558, 12.799], [-3.354, 2.435, 12.829], [0.737, 2.742, 12.888], [-1.146, 9.231, 12.835], [1.128, 8.398, 12.877], [3.261, 7.258, 12.908], [-3.187, 5.238, 12.963], [-5.567, 6.114, 13.014], [-5.515, 3.379, 14.057], [0.978, 5.369, 14.071], [-3.377, 7.61, 14.04], [-1.14, 1.211, 14.16], [-4.952, 9.834, 15.098], [-1.773, 5.525, 15.151], [-3.898, 11.96, 15.122], [-6.058, 7.71, 15.126], [-7.198, 5.517, 15.131], [-2.291, 9.832, 15.141], [-2.807, 3.356, 15.19], [-0.639, 7.701, 15.156], [0.44, 9.84, 15.152], [-0.168, 3.397, 15.277], [2.026, 7.648, 15.229], [-4.493, 5.485, 15.308], [0.955, 5.531, 16.406], [-3.354, 7.69, 16.424], [-1.22, 1.162, 16.492], [-5.555, 3.318, 16.389], [3.113, 7.114, 17.563], [-1.214, 9.305, 17.535], [0.948, 2.826, 17.552], [-3.384, 4.991, 17.562], [-5.517, 8.754, 17.543], [-1.205, 6.61, 17.578], [-7.689, 4.437, 17.556], [-3.374, 2.286, 17.573], [0.946, 8.218, 17.584], [-3.377, 10.381, 17.544], [-1.22, 3.924, 17.593], [-5.562, 6.068, 17.595], [0.956, 5.513, 18.745], [-3.368, 7.663, 18.746], [-1.213, 1.204, 18.748], [-5.523, 3.363, 18.764], [-3.913, 11.989, 19.943], [0.403, 9.82, 19.948], [-6.067, 7.679, 19.937], [-1.752, 5.518, 19.957], [-4.98, 9.844, 19.942], [-0.67, 7.683, 19.962], [-7.146, 5.528, 19.945], [-2.828, 3.363, 19.95], [2.028, 7.674, 19.952], [-2.288, 9.835, 19.914], [-0.126, 3.361, 19.947], [-4.451, 5.52, 19.964], [0.954, 5.52, 21.146], [-3.376, 7.689, 21.143], [-1.213, 1.196, 21.132], [-5.53, 3.351, 21.123], [3.116, 7.116, 22.329], [-1.188, 9.287, 22.298], [0.956, 2.824, 22.31], [-3.367, 4.974, 22.33], [-5.534, 8.752, 22.333], [-1.214, 6.595, 22.349], [-7.683, 4.434, 22.328], [-3.378, 2.276, 22.328], [0.955, 8.208, 22.352], [-3.367, 10.372, 22.316], [-1.215, 3.909, 22.318], [-5.534, 6.062, 22.335], [0.938, 5.514, 23.49], [-3.391, 7.647, 23.475], [-1.191, 1.237, 23.405], [-5.492, 3.416, 23.494]]}}], "notes_on_the_results": {"notes": ["in cell 1 the two interfaces together are rich in the semiconductor's anions, as the search could choose among a face's endings and add atoms; a real contact with fewer to draw on could have another barrier", "at electron barriers under 0.11 eV the Fermi level is inside r²SCAN's own conduction band, whose electrons may hold the barrier up", "in its cell the two crystals have mixed, so the interface isn't abrupt: the barrier there is that of the mixed layer found, and not of the contact's own crystal and face, and the interface energy includes the heat of that reaction, as far as this thin cell and short search let it go", "the search could add or remove atoms at the chemical potentials given, as if from a reservoir, and the interface energy includes what that gained; had the two crystals been their only source, with pure elements left over, the same cells would give 0.91 J/m², or less if those elements reacted in turn"]}, "run_times": ["structure search with the learned potential PET-MAD (193 atoms): 931 s on 16 vCPUs (Intel Xeon).", "r²SCAN relaxation in our DFT code (193 atoms): 603 s on 60 vCPUs (AMD EPYC).", "r²SCAN single point in our DFT code (193 atoms): 1,160 s on 60 vCPUs (AMD EPYC)."]}